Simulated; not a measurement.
{"formula": "Cs2SiS3", "space_group": "C2/m", "property": "Seebeck coefficient against doping and temperature", "of": {"carriers": "electrons"}, "method": {"name": "Boltzmann equation at a constant relaxation time, on HSE06's bands with spin–orbit coupling, as our own script fitted them to its levels and r²SCAN's", "program": "The DFT code and BoltzTraP2 26.3.1", "known_error": "In our only tests with gaps over 1 eV in r²SCAN, on three oxides and TiCoSb, whose gaps reach 2.2 eV, it fell short of all 14 measured coefficients, typically by a third. Our checks add no k-points between the lines that a note describes, so a value can occasionally be off by several times what they show, above all where many bands cross near an edge, as in a supercell."}, "notes": ["Each mass is that of one parabolic band with as many electrons and the same conductivity or Seebeck coefficient.", "The values without an axis are for grains of all orientations side by side. In so low a symmetry the axes are the conductivity's principal ones, which are found anew at each doping and temperature.", "While one sign of carrier conducts, the coefficient depends on how the relaxation time changes with energy, and not on its length. The second set of values has scattering in proportion to the density of states, which in doped crystals missed measurements by more, nearly always falling short, and sometimes had the wrong sign.", "The highest power factor is sought among the dopings of 10¹⁷ to 10²¹ per cm³ that give the coefficient the carriers' own sign, and leave the Fermi level within 0.5 eV of the gap.", "Doping only moves the Fermi level in the static crystal's bands, which is crude at 10²¹ per cm³. Phonon drag and polarons are left out, and whether the crystal can be so doped or so heated isn't calculated.", "The remaining notes are on the crystal's structure and ground state.", "The gap in r²SCAN+rVV10 is typically 20 to 30% too narrow, by our tests."], "values": {"net_doping_per_cm3": [1e+18, 1e+19, 1e+20, 1e+21], "seebeck_coefficient_microvolt_per_K": {"300 K": [-561, -363, -172, -38], "600 K": [-636, -438, -242, -68], "900 K": [-678, -480, -283, -98]}, "seebeck_coefficient_with_scattering_by_density_of_states_microvolt_per_K": {"300 K": [-529, -332, -142, -2], "600 K": [-595, -397, -201, -22], "900 K": [-635, -436, -239, -53]}, "seebeck_coefficient_by_axis_microvolt_per_K": {"best conducting": {"300 K": [-552, -355, -164, -36], "600 K": [-627, -429, -234, -60], "900 K": [-667, -469, -271, -82]}, "second": {"300 K": [-572, -374, -183, -51], "600 K": [-653, -455, -259, -84], "900 K": [-695, -496, -299, -111]}, "third": {"300 K": [-576, -378, -183, -23], "600 K": [-641, -443, -245, -62], "900 K": [-686, -487, -290, -116]}}, "conductivity_over_relaxation_time_1e18_per_ohm_m_s": {"300 K": [0.02, 0.2, 2.0, 16], "600 K": [0.018, 0.18, 1.8, 13], "900 K": [0.015, 0.15, 1.5, 11]}, "conductivity_over_relaxation_time_by_axis_1e18_per_ohm_m_s": {"best conducting": {"300 K": [0.036, 0.35, 3.4, 24], "600 K": [0.03, 0.3, 2.9, 20], "900 K": [0.024, 0.24, 2.4, 17]}, "second": {"300 K": [0.013, 0.13, 1.4, 14], "600 K": [0.014, 0.14, 1.4, 12], "900 K": [0.012, 0.12, 1.2, 10]}, "third": {"300 K": [0.01, 0.1, 1.1, 8.8], "600 K": [0.01, 0.1, 1.0, 7.3], "900 K": [0.0087, 0.087, 0.85, 6.5]}}, "fermi_level_above_the_conduction_band_bottom_eV": {"300 K": [-0.11, -0.05, 0.03, 0.2], "600 K": [-0.27, -0.15, -0.02, 0.18], "900 K": [-0.45, -0.27, -0.08, 0.16]}, "conductivity_mass_in_electron_masses": {"300 K": [1.4, 1.4, 1.4, 1.8], "600 K": [1.6, 1.6, 1.6, 2.1], "900 K": [1.9, 1.9, 1.9, 2.5]}, "seebeck_mass_in_electron_masses": {"300 K": [1.7, 1.7, 1.6, 1.3], "600 K": [1.5, 1.5, 1.5, 1.2], "900 K": [1.4, 1.4, 1.4, 1.2]}, "highest_power_factor_over_relaxation_time_1e10_W_per_m_K2_s": {"300 K": 5.9, "600 K": 12, "900 K": 15}, "doping_at_that_power_factor_per_cm3": {"300 K": 1e+20, "600 K": 3e+20, "900 K": 3e+20}, "seebeck_coefficient_at_that_power_factor_microvolt_per_K": {"300 K": -152, "600 K": -168, "900 K": -181}, "gap_of_these_bands_eV": 4.07}, "structure": {"cell": {"a": 13.57, "b": 7.123, "c": 9.83, "beta": 124.89}, "sites": [["Cs", "4i", 0.0782, 0, 0.3569], ["Cs", "4i", 0.2979, 0, 0.1865], ["Si", "4i", 0.3881, 0, 0.8252], ["S", "4g", 0, 0.2734, 0], ["S", "4i", 0.2186, 0, 0.7796], ["S", "4i", 0.392, 0, 0.6174]], "relaxed_in": "r²SCAN+rVV10", "starting_structure": "a calculated one from the Materials Project"}, "ground_state": {"method": "r²SCAN+rVV10", "program": "dft", "energy_above_hull_meV_per_atom": 0, "magnetic_order": "none"}, "notes_on_the_results": {"notes": ["The bands are r²SCAN's, corrected by a fit to HSE06's own levels at 39 k-points. Near the edges the fit misses a point that is left out of it by about 3 meV, on average.", "The bands have a gap of 4.07 eV, against a gap of 3.43 eV in r²SCAN with spin–orbit coupling.", "Within 0.3 eV of their bottom, the conduction bands have minima at the zone-boundary point k = (1, 0, −0.5) (one valley). Here k is in the reciprocal axes of the conventional cell. Valleys with a barrier of under 15 meV between them count as one. Where two bands cross, the interpolation can make the crossing look like a valley.", "The sums count the calculated bands' states within 1.2 eV of the band edges, with BoltzTraP2's limit on the Fermi function's argument (fd._FD_XMAX) set to 60. For the second set, our script finds the mean squared velocity at each energy in bins of 0.005 meV, on up to eight randomly shifted k-meshes.", "BoltzTraP2 interpolated the bands from 321 k-points that symmetry leaves distinct, and misses further points near the edges by about 2 meV. The crystal's lattice planes lie up to 8.1 Å apart, so each k-point near a band edge was put on a line of 16 across the zone, at right angles to those planes. As a check, the sums were repeated with lines of half as many, and with a Fourier series that is smoother from one line to the next, each time with other random shifts. That changes the given tables of Seebeck coefficients and conductivities by 2% or less, with a coefficient's size taken as at least 86 μV/K and at most 500."]}, "run_times": {"this_property": ["r²SCAN single point, 2 runs (12 atoms): 10 s (30 k-points) and 18 s (108 k-points) on 4 vCPUs (AMD EPYC).", "r²SCAN single point with band energies, 2 runs (12 atoms, 30 k-points): 7 s (bands at 48 k-points) and 9 s (bands at 73 k-points) on 16 vCPUs (AMD EPYC).", "r²SCAN+SOC single point with band energies, 4 runs (12 atoms, 30 k-points): from 6 s (bands at 7 k-points) to 2.6 min (bands at 104 k-points) on 16 vCPUs, summing to 3.3 min.", "Gaussian-process model of a hybrid's correction to the bands, 3 runs: 1 s each on 4 vCPUs (AMD EPYC), summing to 3 s.", "HSE06+SOC single point with band energies, 2 runs (12 atoms, 16 k-points, light settings): 2.4 min (bands at 14 k-points) and 4.6 min (bands at 18 k-points) on 16 vCPUs (Intel Xeon).", "r²SCAN+SOC single point with band energies, 2 runs (12 atoms, 30 k-points, bands at 110 k-points): 76 to 77 s each on 16 vCPUs (Intel Xeon).", "BoltzTraP2, band interpolation and Boltzmann transport, 3 runs (12 atoms, 13 bands): from 19 s (165 irreducible k-points) to 25 s (321 irreducible k-points) on 4 vCPUs (Intel Xeon), summing to 67 s.", "BoltzTraP2, band interpolation and search for valleys (12 atoms, 13 bands, 107 irreducible k-points): 2 s on 4 vCPUs (Intel Xeon).", "Together these used 3.6 vCPU-hours."]}}